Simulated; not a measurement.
{"formula": "RbCrP2Se2S5", "space_group": "C2", "property": "Bader charges", "method": {"name": "r²SCAN+rVV10, with Bader's analysis of the density", "program": "our DFT code", "known_error": "In our tests on over 100 crystals, our DFT code's and VASP's mean charges of an element differed by 0.01 e in the median, and by about 0.3 e at most, in perchlorates, where our DFT code's match a calculation with all the electrons."}, "notes": ["Sites are numbered by element in the order of the structure's list, and are given only where an element's atoms differ by 0.05 e or more.", "A Bader charge is not an oxidation state: in a salt it's usually smaller, and in an alloy it also counts how the atoms share the space.", "Our own script averages the atoms' charges, and gives any maximum of the density on a bond between two like atoms of a non-metal or metalloid to those atoms.", "The remaining notes are on the crystal's structure and ground state.", "Without a U, the gap in r²SCAN+rVV10 of a compound with moments on an open d shell can be several times too narrow.", "r²SCAN+rVV10 can choose the wrong magnetic order, or give one to a crystal that really has none."], "structure": {"cell": {"a": 8.713, "b": 9.748, "c": 6.515, "beta": 96.7}, "sites": [["Rb", "2a", 0, 0, 0], ["Cr", "2b", 0, 0.6148, 0.5], ["P", "4c", 0.1988, 0.2718, 0.5776], ["Se", "4c", 0.1614, 0.6403, 0.2032], ["S", "2b", 0, 0.1438, 0.5], ["S", "4c", 0.1436, 0.446, 0.7181], ["S", "4c", 0.1788, 0.7847, 0.6667]], "relaxed_in": "r²SCAN+rVV10", "starting_structure": "a calculated one from the Open Quantum Materials Database"}, "values": {"mean_charges_e": {"Rb": 0.86, "Cr": 1.37, "P": 1.29, "Se": -0.46, "S": -0.78}, "charges_of_unlike_sites_e": {"S1": -0.61, "S2": -0.84, "S3": -0.79}, "mean_basin_volumes_Å3": {"Rb": 28.5, "Cr": 10.1, "P": 11.5, "Se": 31.5, "S": 29.3}}, "ground_state": {"method": "r²SCAN+rVV10", "program": "our DFT code", "energy_above_hull_meV_per_atom": 5, "magnetic_order": "antiferromagnetic"}, "run_times": {"this_property": ["Our DFT code, r²SCAN+rVV10 single point with Bader charges (22 atoms, 72 k-points, spin-polarised): 1.7 min on 16 vCPUs (Intel Xeon)."]}}